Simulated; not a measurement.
{"formula": "Ba5(BO3)3(CN)", "space_group": "C222_1", "property": "lattice thermal conductivity", "of": {"temperature_K": 600}, "method": {"name": "the phonons' Boltzmann equation with three-phonon, four-phonon and isotope scattering, and wave-like tunnelling between branches, on forces from r²SCAN", "program": "The DFT code, phono3py 4.13 and FourPhonon 1.3, with our own scripts for the force constants", "known_error": "In our tests near 300 K, some in PBEsol, crystals that were too anharmonic for this method or had imaginary modes came out at 0.3 to 4 times the measured value."}, "notes": ["The crystal is taken as perfectly ordered, and any mixing of its elements on one kind of site, as in a solid solution, would usually lower the conductivity, and greatly if their masses differ widely.", "An element's sites are numbered in the order in which the structure lists them.", "Wavevectors q are in the reciprocal axes of the conventional cell. After ≡ comes the shortest equivalent one.", "The remaining notes are on the crystal's structure and ground state.", "The gap in r²SCAN is typically 20 to 30% too narrow, by our tests."], "caution": "Some of these results are doubtful; see the notes after them.", "values": {"conductivity_W_per_m_K": null}, "structure": {"cell": {"a": 10.475, "b": 14.746, "c": 8.013}, "sites": [["Ba", "4a", 0.2412, 0, 0], ["Ba", "4b", 0, 0.3609, 0.25], ["Ba", "4b", 0, 0.6449, 0.25], ["Ba", "8c", 0.1361, 0.1282, 0.434], ["B", "4a", 0.6268, 0, 0], ["B", "8c", 0.1948, 0.2102, 0.0306], ["C", "4b", 0, 0.8835, 0.25], ["O", "4a", 0.494, 0, 0], ["O", "8c", 0.1209, 0.1484, 0.117], ["O", "8c", 0.1448, 0.2941, 0.9912], ["O", "8c", 0.1799, 0.3119, 0.488], ["O", "8c", 0.1909, 0.4984, 0.1511], ["N", "4b", 0, 0.9629, 0.25]], "relaxed_in": "r²SCAN", "starting_structure": "a calculated one from the Materials Project"}, "ground_state": {"method": "r²SCAN", "program": "dft", "energy_above_hull_meV_per_atom": 20, "magnetic_order": "none"}, "notes_on_the_results": {"notes": ["The conductivity isn't settled, since the calculation gives its phonons a mean width of 65.2% of their frequencies, counting none as over 100%, which is too wide for the method, whose limit is 8%. That width may be the method's error, since the crystal has stiff bonds, with phonons up to 2118 cm⁻¹, and where such bonds swing, as in a molecular ion, this method can overstate four-phonon scattering. Without four-phonon scattering, whose calculated rates are unsure once they are so high, the mean width would be 6.1%. The fitted force constants give no imaginary phonon.", "The solution itself came to 0.71 W/(m K), as a mean over directions. That and the figures below may be far off, and count as no values. In our tests, crystals that were too anharmonic mostly came out at 0.4 to 0.9 times their measured conductivities, but CuI at 4 times. The force constants were fitted to the forces in 70 randomly displaced supercells, with Born charges found by perturbation theory with r²SCAN.", "By direction, the solution came to 0.48 W/(m K) along a, 1.26 along b and 0.38 along c.", "The heat capacity is 2.24 MJ/(m³ K). In displacements as large as classical thermal motion's, the cubic forces are 23% of the harmonic ones. The strongest bonds set that figure, which says little of a loosely held atom. Over all the modes, most of which carry little heat, the phonons' widths are on average 65.2% of their frequencies, and would be 6.1% without four-phonon scattering. Four-phonon collisions make 74% of the scattering of those that carry the heat.", "Half of the heat is carried by phonons below 38 cm⁻¹, and nine tenths below 1247, in a spectrum that reaches 2118 and whose widest gap runs from 1319 to 2118. Half is carried by free paths of over 0.60 nm, in modes that hold 0.44% of the heat capacity. Half is carried by phonons that are faster than 2.0 km/s, and half by those that live longer than 0.37 ps. These medians follow whichever modes still carry the heat, so more scattering can raise them. Those figures are of the mean over directions. In the worst one, half of the heat is carried by modes that hold 0.25% of the heat capacity, and the carriers' velocities have a median component that way of 1.6 km/s, and their lifetimes a median of 0.48 ps. In the best, those are 0.13%, 1.4 km/s and 0.48 ps.", "By frequency, in steps of 200 cm⁻¹ from zero, the shares of the heat are 70, 7, 9, 0, 0, 1 and 14%. By branch, counted from the lowest at each wavevector, the first 6 carry 7, 28, 26, 1, 0 and 1%, and the other 108 together 36%.", "These are the 8 modes with the largest shares of the heat on this mesh of 150 wavevectors, each with its number of equivalent wavevectors, its frequency, speed and lifetime, and their joint share: branch 3 at q = (0, 0, 1/5), ×2, 37 cm⁻¹, 4.1 km/s, 0.94 ps, 9.4%; branch 3 at q = (0, 1/3, 0), ×2, 33 cm⁻¹, 4.1 km/s, 0.83 ps, 7.3%; branch 2 at q = (0, 1/3, 1/5), ×4, 25 cm⁻¹, 2.0 km/s, 1.6 ps, 6.0%; branch 2 at q = (1/5, 0, 1/5), ×4, 25 cm⁻¹, 2.2 km/s, 0.92 ps, 4.2%; branch 2 at q = (1/5, 1/3, 1/5), ×8, 30 cm⁻¹, 2.2 km/s, 0.48 ps, 3.6%; branch 3 at q = (1/5, 1/3, 0), ×4, 41 cm⁻¹, 3.6 km/s, 0.30 ps, 3.3%; branch 3 at q = (1/5, 0, 0), ×2, 31 cm⁻¹, 4.8 km/s, 0.35 ps, 3.3%; branch 2 at q = (2/5, 0, 1/5), ×4, 34 cm⁻¹, 1.9 km/s, 1.1 ps, 2.8%. The modes nearest Γ also stand for the longer waves that the mesh misses, so their shares, and those of the lowest frequencies, depend on the mesh. The four-phonon rates are sampled at random, so the lifetime and share of a mode that is scattered mostly that way can be far off.", "It would be 39% higher without four-phonon scattering, 1% higher with one isotope of each element, and the same by relaxation times, which treat every collision as resisting the flow. Tunnelling between modes gives 95% of it, or 0.67 W/(m K), which is left out of the shares of the heat above. In grains of 100 nm, whose walls scatter every phonon, it is 0.71 W/(m K), or 100% as much. That includes 0.67 W/(m K) of tunnelling, which was calculated again with the walls' scattering added to the modes' widths. Of the heat in those grains, tunnelling aside, half is carried below 38 cm⁻¹ and nine tenths below 1248, and the lowest three branches carry 61%. With tunnelling, the conductivity within such a grain is 0.48 W/(m K) along a, 1.25 along b and 0.38 along c. Tunnelling isn't calculated again for the mean values without four-phonon scattering and with one isotope of each element, but is held at 0.67 W/(m K).", "By the fitted force constants, the lowest optical mode at Γ is 53 cm⁻¹, with 85% of its kinetic energy on Ba (62% on Ba4 and 15% on Ba3); and the lowest mode of the waves that double the cell, at the zone-boundary point q = (1, 0, 0) ≡ (0, 1, 0), is 28 cm⁻¹, with 76% of its kinetic energy on Ba (37% on Ba4 and 20% on Ba1) and 19% on O. Under 40 cm⁻¹ the fit can be off by tens of cm⁻¹, and can hide a weak instability. A mode can be low because its atoms are heavy, so these shares needn't show which atom is held most loosely.", "At 600 K its phonons are strongly damped. Heat then also shifts their frequencies, which is left out, and can change the value by a third or more. The widths and the four-phonon share may be too high, and the conductivity too low, since the crystal has stiff bonds, with phonons up to 2118 cm⁻¹, and where such bonds swing, as in a molecular ion, this method can overstate four-phonon scattering.", "A separate calculation of its harmonic spectrum, by frozen waves, found no imaginary mode at its own wavevectors."]}, "run_times": {"this_property": ["Drawing of randomly displaced supercells: 5 s on 4 vCPUs (Intel Xeon).", "r²SCAN single point, 74 runs: from 12 s (114 atoms, 2 k-points) to 49 s (190 atoms, 2 k-points) on 16 vCPUs (AMD EPYC), summing to 30 min.", "r²SCAN DFPT permittivity and Born charges with their ground state (38 atoms, 3×3×3 k-mesh, further k-points of its own for the field's response): 32 s on 16 vCPUs (AMD EPYC).", "phono3py and FourPhonon, phonon Boltzmann transport with three-phonon scattering and randomly sampled four-phonon processes, after a fit of force constants to given forces (38 atoms, 150 three-phonon q-points): 24 min on 16 vCPUs (AMD EPYC).", "Together these used 15 vCPU-hours."]}}